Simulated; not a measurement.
{"formula": "MgNiSb", "space_group": "F-43m", "property": "relaxed structure and formation energy", "method": {"name": "r²SCAN", "program": "dft", "known_error": "On compounds other than oxides and halides in our tests, it missed measured formation enthalpies by 0.06 eV per atom and volumes by 1.6% on average."}, "notes": ["A learned potential took the relaxation's first steps, and DFT finished it. No distortion of lower symmetry was looked for, except any that an order of spins or orbitals brings, so the crystal may be unstable against one.", "The values with spin–orbit coupling rest on a further run, with no atom moved. All the others leave it out.", "The hull is built from a list of measured and predicted phases of these elements, in the same method. Most of those were relaxed by a learned potential and then loosely by DFT, which in a few left the potential's cell as it was.", "In our tests the cohesive energies of 22 transition metals missed by 0.4 eV per atom on average, and a compound carries its elements' errors in proportion.", "The states at the Fermi level are averaged over about 0.1 eV.", "The formation energy is relative to hcp Mg, ferromagnetic fcc Ni and rhombohedral Sb.", "Our list of phases has no other structure of this formula, so none was compared."], "values": {"formation_energy_eV_per_atom": -0.439, "energy_above_hull_meV_per_atom": 0, "cohesive_energy_eV_per_atom": 3.41, "band_gap_eV": 0.0, "states_at_fermi_level_per_eV_per_atom": 0.48, "unenhanced_sommerfeld_coefficient_mJ_per_K2_per_mol_of_atoms": 1.12, "density_g_per_cm3": 6.19, "volume_Å3_per_atom": 18.3, "magnetic_order": "none", "formation_energy_with_spin_orbit_eV_per_atom": -0.437, "band_gap_with_spin_orbit_eV": 0.0, "states_at_fermi_level_with_spin_orbit_per_eV_per_atom": 0.47, "dimensions_of_bonding": 3, "is_polar": false, "nearest_neighbours_Å": {"Mg–Ni": 2.61, "Ni–Sb": 2.61}, "neighbours": {"Mg": "4 Ni at 2.61 Å and 6 Sb at 3.02 Å", "Ni": "4 Mg at 2.61 Å and 4 Sb at 2.61 Å", "Sb": "4 Ni at 2.61 Å and 6 Mg at 3.02 Å"}, "lowest_mixture_of_other_formulas": [{"formula": "Mg4Ni5Sb4", "space_group": "R3m", "share_of_atoms": 0.788, "formation_energy_eV_per_atom": -0.375, "structure_is_from": "OQMD"}, {"formula": "Mg3Sb2", "space_group": "Ia-3", "share_of_atoms": 0.151, "formation_energy_eV_per_atom": -0.517, "structure_is_from": "the Materials Project"}, {"formula": "NiSb", "space_group": "P6_3/mmc", "share_of_atoms": 0.061, "formation_energy_eV_per_atom": -0.255, "structure_is_from": "the Materials Project"}], "energy_above_that_mixture_meV_per_atom": -50}, "structure": {"cell": {"a": 6.033}, "sites": [["Mg", "4a", 0, 0, 0], ["Ni", "4c", 0.25, 0.25, 0.25], ["Sb", "4b", 0.5, 0.5, 0.5]], "relaxed_in": "r²SCAN", "before_relaxation": {"source": "a calculated one from the Materials Project", "space_group": "F-43m", "cell": {"a": 6.034}, "sites": [["Mg", "4a", 0, 0, 0], ["Ni", "4c", 0.25, 0.25, 0.25], ["Sb", "4b", 0.5, 0.5, 0.5]]}}, "notes_on_the_results": {"notes": ["The Mg₃Sb₂ in the mixture lies 21 meV per atom below its usual form, which is in space group P-3m1 (COD 1539534).", "The relaxed crystal is itself among the listed phases, one from the Materials Project, and the Materials Project or the COD lists a sample in its space group.", "No lower state came from starting with parallel spins."]}, "run_times": {"relaxation_and_ground_state": ["r²SCAN single point, 4 runs (3 atoms): from 2 s (8×8×8 k-mesh, light settings) to 12 s (8×8×8 k-mesh, spin-polarised, light settings) on 4 vCPUs (Intel Xeon), summing to 28 s.", "r²SCAN relaxation, 2 runs (3 atoms, 4 steps): 17 s (9×9×9 k-mesh) and 39 s (16×16×16 k-mesh) on 4 vCPUs (Intel Xeon).", "r²SCAN single point with band energies (3 atoms, 9×9×9 k-mesh, bands at 145 k-points): 7 s on 4 vCPUs (Intel Xeon).", "r²SCAN single point with density of states (3 atoms, 14×14×14 k-mesh): 11 s on 4 vCPUs (Intel Xeon 6975P-C).", "r²SCAN+SOC single point with density of states (3 atoms, 14×14×14 k-mesh): 82 s on 4 vCPUs (AMD EPYC 7R43).", "Together these used 12 vCPU-minutes."]}}